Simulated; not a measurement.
{"formula": "C18H20N4O8", "space_group": "P-1", "property": "Bader charges", "method": {"name": "r²SCAN+rVV10, with Bader's analysis of the density", "program": "our DFT code", "known_error": "In our tests on over 100 crystals, our DFT code's and VASP's mean charges of an element differed by 0.01 e in the median, and by about 0.3 e at most, in perchlorates, where our DFT code's match a calculation with all the electrons."}, "notes": ["Sites are numbered by element in the order of the structure's list, and are given only where an element's atoms differ by 0.05 e or more.", "A Bader charge is not an oxidation state: in a salt it's usually smaller, and in an alloy it also counts how the atoms share the space.", "Our own script averages the atoms' charges, and gives any maximum of the density on a bond between two like atoms of a non-metal or metalloid to those atoms.", "The remaining notes are on the crystal's structure and ground state.", "In a crystal of molecules, the gap in r²SCAN+rVV10 was typically 35 to 45% narrower than by G₀W₀ in our tests."], "caution": "The crystal's structure or ground state is in some doubt; see the notes after the results.", "values": {"mean_charges_e": {"C": 0.3, "H": 0.16, "O": -0.84, "N": -0.49}, "charges_of_unlike_sites_e": {"C1": 0.01, "C2": -0.01, "C3": -0.03, "C4": 0.47, "C5": 0.0, "C6": 0.46, "C7": 0.21, "C8": 0.02, "C9": 1.56, "H1": 0.11, "H2": 0.03, "H3": 0.08, "H4": 0.49, "H5": 0.06, "H6": 0.11, "H7": 0.06, "H8": 0.05, "H9": 0.14, "H10": 0.5, "O1": -1.12, "O2": -0.48, "O3": -1.25, "O4": -0.5, "N1": -1.34, "N2": 0.36}, "mean_basin_volumes_Å3": {"C": 9.2, "H": 5.3, "O": 15.6, "N": 11.3}}, "structure": {"cell": {"a": 6.817, "b": 7.168, "c": 9.855, "alpha": 92.35, "beta": 92.33, "gamma": 112.33}, "sites": [["C", "2i", -0.0239, 0.2596, 0.0071], ["C", "2i", 0.0683, 0.1153, 0.7601], ["C", "2i", 0.1354, 0.8893, 0.221], ["C", "2i", 0.1149, 0.6307, 0.6092], ["C", "2i", 0.1794, 0.8153, 0.0977], ["C", "2i", 0.203, 0.5006, 0.5275], ["C", "2i", 0.1771, 0.2619, 0.9858], ["C", "2i", 0.2268, 0.1926, 0.8633], ["C", "2i", 0.3084, 0.9608, 0.3315], ["H", "2i", -0.0574, 0.3136, 0.1039], ["H", "2i", 0.0334, 0.5485, 0.6953], ["H", "2i", 0.1058, 0.0622, 0.6638], ["H", "2i", 0.1889, 0.1561, 0.4231], ["H", "2i", 0.2414, 0.7729, 0.6465], ["H", "2i", 0.3368, 0.8185, 0.0836], ["H", "2i", 0.2899, 0.5816, 0.443], ["H", "2i", 0.3087, 0.4556, 0.5929], ["H", "2i", 0.385, 0.1995, 0.8467], ["H", "2i", 0.402, 0.122, 0.5115], ["O", "2i", 0.0332, 0.3193, 0.4739], ["O", "2i", 0.2993, 0.4144, 0.2004], ["O", "2i", 0.4505, 0.8919, 0.3317], ["O", "2i", 0.4899, 0.6822, 0.9159], ["N", "2i", 0.3016, 0.0954, 0.4265], ["N", "2i", 0.3401, 0.3372, 0.0977]], "relaxed_in": "r²SCAN+rVV10", "starting_structure": "a measured one from the Crystallography Open Database"}, "ground_state": {"method": "r²SCAN+rVV10", "program": "our DFT code", "energy_above_hull_meV_per_atom": 334, "magnetic_order": "none"}, "notes_on_the_results": {"notes": ["The remaining notes are on the crystal's structure and ground state.", "The crystal's relaxation moved far from the starting structure.", "Its volume ends 6% smaller than in the measured structure from which it began. The calculation leaves out thermal and zero-point expansion."]}, "run_times": {"this_property": ["Our DFT code, r²SCAN+rVV10 single point with Bader charges (50 atoms, 100 k-points): 40 s on 16 vCPUs (AMD EPYC)."]}}